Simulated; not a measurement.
{"formula": "LiBaPuO3", "space_group": "P2_1/m", "property": "relaxed structure and formation energy", "method": {"name": "r²SCAN", "program": "dft", "known_error": "On compounds of Pa to Cm in our tests, with or without rVV10, it missed over 50 measured formation enthalpies by 0.07 to 0.08 eV per atom and 147 volumes by 2.2% on average."}, "notes": ["A learned potential took the relaxation's first steps, and DFT finished it. No distortion of lower symmetry was looked for, except any that an order of spins or orbitals brings, so the crystal may be unstable against one.", "The values with spin–orbit coupling rest on a further run, with no atom moved and the spins started along c. All the others leave it out. With Pa to Cm we haven't tested the coupling's effect on the formation energy against measurement, and it can differ much between functionals and between programs.", "The hull is built from a list of measured and predicted phases of these elements, in the same method. Most of those were relaxed by a learned potential and then loosely by DFT, which in a few left the potential's cell as it was.", "In our tests the cohesive energies of Th to Cm missed by up to 1 eV per atom.", "The density takes Pu's mass number as 244.", "A label such as O1 counts that element's sites, in the structure's order.", "The formation energy is relative to bcc Li, bcc Ba, distorted δ-Pu (not its usual form, antiferromagnetic in r²SCAN, unlike the real metal) and O₂ molecules.", "Our list of phases has no other structure of this formula, so none was compared.", "A partly filled 5f shell has several states in r²SCAN, and a calculation can end in one that is up to 0.1 eV per atom above the lowest, with another gap and another ranking of the magnetic orders.", "The moments on plutonium are the spins alone, without the orbital moment, which opposes the spin and is usually as large or larger. The real moments on plutonium, and their order, may be quite different, or they may vanish. With five 5f electrons plutonium's real moment is about 1 μB at most, and with six it is zero, so a larger spin here doesn't mean a larger real moment.", "Plutonium has no stable isotope, so this crystal is radioactive.", "Its two gaps alone don't show whether spin–orbit coupling has inverted the bands.", "With spin–orbit coupling a gap in r²SCAN is usually too narrow, unless the bands are inverted, so it needn't be nearer the real one than the gap without.", "r²SCAN can choose the wrong magnetic order, or give one to a crystal that really has none."], "values": {"formation_energy_eV_per_atom": -2.84, "energy_above_hull_meV_per_atom": 15, "cohesive_energy_eV_per_atom": 5.4, "band_gap_eV": 0.48, "gap_is_direct": false, "least_direct_gap_eV": 0.51, "density_g_per_cm3": 7.51, "volume_Å3_per_atom": 16.09, "magnetic_order": "antiferromagnetic", "kind_of_order_is_decided_in_this_method": true, "net_moment_μB_per_formula_unit": 0.0, "formation_energy_with_spin_orbit_eV_per_atom": -2.83, "band_gap_with_spin_orbit_eV": 0.16, "dimensions_of_bonding": 3, "is_polar": false, "nearest_neighbours_Å": {"Li–O": 1.88, "Pu–O": 2.31, "Ba–O": 2.74}, "neighbours": {"Li": "4 O (1 at 1.88, 1 at 1.91 and 2 at 2.02 Å) [LiO₄ tetrahedron, angles 105 to 123°]", "Ba": "7 O at 2.74 to 2.93 Å and 1 Li at 2.94 Å [1 more O at 3.55 Å]", "Pu": "6 O at 2.31 to 2.43 Å [PuO₆ octahedron, angles 82 to 106°]", "O1": "3 Pu (1 at 2.39 and 2 at 2.43 Å) and 2 Ba at 2.77 Å", "O2": "1 Li at 1.91 Å, 2 Pu at 2.38 Å and 3 Ba (1 at 2.74 and 2 at 2.93 Å)", "O3": "3 Li (1 at 1.88 and 2 at 2.02 Å), 1 Pu at 2.31 Å and 2 Ba at 2.80 Å"}, "shortest_distances_of_other_pairs_Å": {"Li–Li": 2.38, "Li–Pu": 2.9, "Ba–Ba": 3.55, "Pu–Pu": 3.55, "Ba–Pu": 3.72}, "lowest_mixture_of_other_formulas": [{"formula": "BaPu2O4", "space_group": "Pnma", "share_of_atoms": 0.583, "formation_energy_eV_per_atom": -3.256, "structure_is_by_analogy": true}, {"formula": "Li2O", "space_group": "Fm-3m", "share_of_atoms": 0.25, "formation_energy_eV_per_atom": -1.982, "structure_is_from": "the Materials Project"}, {"formula": "BaO", "space_group": "Fm-3m", "share_of_atoms": 0.167, "formation_energy_eV_per_atom": -2.759, "structure_is_from": "the Materials Project"}], "energy_above_that_mixture_meV_per_atom": 15}, "structure": {"cell": {"a": 7.416, "b": 3.55, "c": 7.52, "beta": 102.78}, "sites": [["Li", "2e", 0.0915, 0.25, 0.0785], ["Ba", "2e", 0.7336, 0.25, 0.185], ["Pu", "2e", 0.6753, 0.25, 0.6643], ["O", "2e", 0.3472, 0.25, 0.5601], ["O", "2e", 0.3555, 0.25, 0.133], ["O", "2e", 0.978, 0.25, 0.8288]], "relaxed_in": "r²SCAN", "before_relaxation": {"source": "a calculated one from the Alexandria database", "space_group": "P2_1/m", "cell": {"a": 7.492, "b": 3.573, "c": 7.509, "beta": 104.14}, "sites": [["Li", "2e", 0.0922, 0.25, 0.0798], ["Ba", "2e", 0.7357, 0.25, 0.1912], ["Pu", "2e", 0.6698, 0.25, 0.6659], ["O", "2e", 0.3488, 0.25, 0.5509], ["O", "2e", 0.3578, 0.25, 0.1344], ["O", "2e", 0.9726, 0.25, 0.8235]]}}, "notes_on_the_results": {"notes": ["Through its 4 O, Li shares edges with 2 Li, 3 Ba and 2 Pu, and corners with 2 Li (Li–O–Li 123°), 3 Ba and 1 Pu. Through its 7 O, Ba shares faces with 2 Ba, edges with 3 Li, 2 Ba and 4 Pu, and corners with 3 Li and 6 Pu. Through its 6 O, Pu shares edges with 2 Li, 4 Ba and 4 Pu, and corners with 1 Li and 6 Ba.", "A distortion to a lower symmetry strains the crystal by up to 0.5% and shifts atoms by up to 0.02 Å, which is averaged out in the structure that is given. Before that averaging, Pu has 6 O at 2.31 to 2.44 Å.", "The band gap is indirect, from the zone-boundary point k = (0.5, 0.5, 0) to Γ. The least direct gap lies at Γ. r²SCAN puts the filled 5f levels of plutonium too high and the empty ones too low, so the real gap may be much wider than r²SCAN's, as it was by 1.5 to 2 eV in our tests of three dioxides. Here k is in the reciprocal axes of the conventional cell."]}, "run_times": {"relaxation_and_ground_state": ["The learned potential PET-OMat, first guess at the structure, which DFT may not use (12 atoms): 11 s on 4 vCPUs (AMD EPYC).", "r²SCAN single point (12 atoms, 48 k-points, spin-polarised): 48 s on 4 vCPUs (Intel Xeon).", "r²SCAN single point, 20 runs (spin-polarised): from 24 s (12 atoms, 150 k-points, light settings) to 6.7 min (12 atoms, 192 k-points) on 16 vCPUs, summing to 32 min.", "r²SCAN relaxation, 5 runs (spin-polarised): from 2.1 min (12 atoms, 192 k-points, 8 steps) to 60 min (24 atoms, 240 k-points, 8 steps) on 16 vCPUs (Intel Xeon), summing to 95 min.", "r²SCAN single point with band energies, 3 runs (12 atoms, spin-polarised): from 78 s (63 k-points, bands at 13 k-points) to 7.2 min (192 k-points, bands at 14 k-points) on 16 vCPUs (Intel Xeon), summing to 13 min.", "r²SCAN+SOC single point with band energies, 2 runs (12 atoms, 63 k-points): 16 min (bands at 13 k-points) and 31 min (with a search for the band edges over many further k-points) on 16 vCPUs (Intel Xeon).", "Together these used 50 vCPU-hours."]}}